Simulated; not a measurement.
{"formula": "LiTaO3", "space_group": "R-3c", "property": "surface energy and band edges", "of": {"face": "(0 1 -1 8)", "termination": "O, with LiTaO at 0.61 Å beneath it as cut"}, "method": {"name": "r²SCAN on a slab", "program": "dft"}, "notes": ["The cut breaks 12.1 Ta–O (1.98 Å) bonds per nm², besides 24.1 Li–O (2.80 Å) contacts, for the two new faces together.", "The slab is bare and stoichiometric. A learned potential (PET-OMat) chose its cut and starting positions, from which r²SCAN relaxed it, with its middle held.", "The values leave out spin–orbit coupling.", "The remaining notes are on the crystal's structure and ground state.", "In a wide-gap oxide of Ti, V, Nb, Ta, Mo or W, the gap in r²SCAN is typically 0 to 15% below the measured edge of absorption, by our tests."], "caution": "Some of these results are doubtful; see the notes after them.", "structure": {"cell": {"a": 5.181, "c": 13.685}, "sites": [["Li", "6a", 0, 0, 0.25], ["Ta", "6b", 0, 0, 0], ["O", "18e", 0.379, 0, 0.25]], "relaxed_in": "r²SCAN", "starting_structure": "a calculated one from the Open Quantum Materials Database", "slab": {"atoms": 110, "thickness_A": 17.6, "surface_cell": {"a": 5.18, "b": 12.81, "gamma": 90.0}}}, "values": {"surface_energy_J_per_m2": null, "ionisation_energy_eV": null, "electron_affinity_eV": null}, "ground_state": {"method": "r²SCAN", "program": "dft", "energy_above_hull_meV_per_atom": 17, "magnetic_order": "none"}, "notes_on_the_results": {"notes": ["More than 3.5 Å below the face, neighbouring atoms move 0.5 Å against each other as the slab relaxes, so it may no longer be a piece of this crystal. So its figures are unreliable, and none is given as a value.", "The remaining notes are on the crystal's structure and ground state.", "The crystal lies 17 meV per atom above another structure of this formula, a measured one (COD 2101846) in space group R3c."], "on_the_method": {"known_error": "None applies, since it gives no value."}}, "run_times": {"this_property": ["The learned potential PET-OMat, first guess at the structure, which DFT may not use (10 atoms): 10 s on 4 vCPUs (AMD EPYC).", "The learned potential PET-OMat, screening and relaxations of candidate slabs, 4 runs (at most 128 atoms): from 79 s (1 face) to 11 min (14 faces) on 16 vCPUs, summing to 16 min.", "r²SCAN relaxation in a fixed cell, 6 runs (cell with vacuum): from 12 s (30 atoms, 12 k-points, 6 steps) to 2.7 min (110 atoms, 8 k-points, 13 steps) on 16 vCPUs, summing to 5.6 min.", "r²SCAN single point, 12 runs: from 9 s (30 atoms, 16 k-points, cell with vacuum) to 3.8 min (100 atoms, 60 k-points, cell with vacuum) on 16 vCPUs, summing to 10 min.", "r²SCAN single point, 3 runs: from 4 s (10 atoms, 128 k-points) to 10 s (20 atoms, 72 k-points) on 4 vCPUs (AMD EPYC), summing to 19 s.", "r²SCAN single point with band energies, 3 runs (cell with vacuum): from 29 s (50 atoms, 16 k-points, bands at 38 k-points) to 1.8 min (100 atoms, 12 k-points, bands at 22 k-points) on 16 vCPUs (AMD EPYC), summing to 3.6 min.", "r²SCAN single point with band energies (10 atoms, 4×4×4 k-mesh, bands at 1 k-point): 3 s on 4 vCPUs (AMD EPYC).", "HSE06 single point with band energies (10 atoms, 4×4×4 k-mesh, bands at 2 k-points): 9 s on 16 vCPUs (AMD EPYC).", "Together these used 9.7 vCPU-hours.", "These runs were for 4 cuts of its faces together."]}}